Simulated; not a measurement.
{"formula": "CsPH", "space_group": "P1", "property": "spin–orbit splittings at the band edges", "method": {"name": "r²SCAN with spin–orbit coupling", "program": "dft", "known_error": "In our tests on 11 semiconductors with no atom heavier than tellurium, r²SCAN's split-off energies were typically 5% under the measured ones (in Carrier and Wei, arXiv:cond-mat/0403409), while its gaps are usually too narrow, and its spin splittings have had only one test against measurement (Sakano et al., arXiv:1205.3005)."}, "notes": ["The bands, and so the gap, were made self-consistent with spin–orbit coupling, with no atom moved.", "Coordinates of k are in the reciprocal axes of the conventional cell.", "The remaining notes are on the crystal's structure and ground state.", "The gap in r²SCAN+rVV10 is typically 20 to 30% too narrow, by our tests."], "values": {"r²SCAN_gap_without_the_coupling_eV": 2.21, "r²SCAN_gap_with_the_coupling_eV": 2.21, "valence_top_at": "near k = (0, 0.5, −0.46)", "conduction_bottom_at": "near k = (0, 0.21, 0.17)", "valence_spin_splitting_meV": 3, "valence_spin_splitting_coefficient_α_eV_Å": "under 0.05", "conduction_spin_splitting_meV": 2}, "structure": {"cell": {"a": 5.453, "b": 6.354, "c": 6.558, "alpha": 87.06, "beta": 65.51, "gamma": 66.42}, "sites": [["Cs", "1a", 0, 0, 0], ["Cs", "1a", 0.0396, 0.4553, 0.4811], ["P", "1a", 0.3797, 0.3757, 0.8588], ["P", "1a", 0.6812, 0.0602, 0.6202], ["H", "1a", 0.3907, 0.5539, 0.7132], ["H", "1a", 0.4971, 0.0085, 0.539]], "relaxed_in": "r²SCAN+rVV10", "starting_structure": "a calculated one from the Alexandria database"}, "ground_state": {"method": "r²SCAN+rVV10", "program": "dft", "energy_above_hull_meV_per_atom": 20, "magnetic_order": "none"}, "notes_on_the_results": {"notes": ["Without the coupling, neither edge is a threefold level that lies clear of the other bands, so no split-off energy is given.", "Spins at the valence edge: the band's two branches lie 3.4 meV apart. The edge lies 0.044 Å⁻¹ from the zone-boundary point k = (0, 0.5, −0.5), where time reversal makes them meet, and under 1 meV higher than the band there. Near that point they have no splitting that is linear in k, or one with a coefficient under 0.05 eV Å. The fit gives about 0.048, which is too small to be resolved here.", "Spins at the conduction edge: the band's two branches lie 1.7 meV apart. The edge is a valley away from the k-points at which time reversal makes them meet, so it has no linear coefficient."]}, "run_times": {"this_property": ["r²SCAN single point, 2 runs (6 atoms): 4 s (60 k-points) and 26 s (210 k-points) on 4 vCPUs (AMD EPYC).", "r²SCAN single point with band energies (6 atoms, 60 k-points, bands at 195 k-points): 4 s on 16 vCPUs (AMD EPYC).", "r²SCAN single point with band energies (6 atoms, 60 k-points, bands at 39 k-points): 16 s on 4 vCPUs (AMD EPYC).", "r²SCAN+SOC single point with band energies (6 atoms, 60 k-points, with a search for the band edges over many further k-points): 24 s on 16 vCPUs (Intel Xeon).", "Together these used 11 vCPU-minutes."]}}